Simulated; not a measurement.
{"formula": "K3CeF8", "space_group": "Pm-3m", "property": "optical response and colour of a metal", "method": {"name": "r²SCAN", "program": "dft", "known_error": "In our tests on 21 metals, its reflectance near 633 nm missed the measured one by 4 percentage points in the median, but by 19 to 28 in copper, TiN and AuAl₂, and in an earlier test by 38 in VN."}, "notes": ["The spectrum is that of independent particles, without local fields or spin–orbit coupling. The free electrons' damping isn't calculated, but taken as 0.1 eV. The transitions between bands are smeared by 0.1 eV, and their lifetimes, which would smooth peaks and dips, are left out.", "A reflectance is a flat surface's at normal incidence, and the colour is that of its mirror reflection in daylight. They and ε are means over polarisations. The film is free-standing and has that mean ε, and the sunlight is AM1.5G. The sphere is far smaller than the wavelength, and a value for a range is a mean over photon energy. The dip is the lowest clear local minimum from 390 to 750 nm, and its place is only rough.", "These are the figures of the magnetic order that is given, and can change much with that order. The plasma energy and colour can be far off if the moments are false. Correlation, which makes the electrons of a narrow f band heavier, is left out, so the real plasma energies are probably lower. r²SCAN misplaces the f levels of Ce, so the transitions from or to them are unreliable.", "The lowest plasmon is taken as the first energy at which ε₁ rises through zero with an ε₂ under 2, or under 5 if that zero is sharp. The strongest peak of energy loss can lie far higher.", "The remaining notes are on the crystal's structure and ground state.", "r²SCAN leaves the 4f electron of trivalent Ce at the Fermi level, which can make an insulator a metal. A partly filled 4f shell has several states in r²SCAN, and a calculation can end in one that is up to 0.1 eV per atom above the lowest.", "Without a U, r²SCAN can turn an insulating oxide or halide with moments into a metal.", "r²SCAN can give a metal moments that are too large, or that the real one lacks, and can choose the wrong order."], "structure": {"cell": {"a": 5.944}, "sites": [["K", "3c", 0, 0.5, 0.5], ["Ce", "1a", 0, 0, 0], ["F", "8g", 0.2205, 0.2205, 0.2205]], "relaxed_in": "r²SCAN", "starting_structure": "a calculated one from the Alexandria database"}, "values": {"unscreened_plasma_energy_of_free_electrons_eV": 0.59, "lowest_plasmon_eV": 0.78, "interband_onset_eV": null, "width_of_clear_window_above_plasmon_eV": 0.0, "reflectance_percent": {"450 nm": 4, "550 nm": 3, "633 nm": 6, "650 nm": 5}, "permittivity_at_633_nm": {"ε1": 2.7, "ε2": 0.18}, "dip_in_reflectance": {"wavelength_nm": 530, "reflectance_percent": 1}, "interband_ε2": {"0.5 eV": 2.2, "0.75 eV": 1.2, "1 eV": 0.18, "1.25 eV": 0.15, "1.5 eV": 0.08, "2 eV": 0.35, "3 eV": 0.0, "5 eV": 0.96}, "colour_CIELAB": {"L*": 25, "a*": 16, "b*": 1, "C*": 16}, "sunlight_absorbed_by_an_opaque_piece_percent": 94, "daylight_through_a_10_nm_film_percent": 94, "absorption_of_a_small_sphere_in_water_um2_per_um3": {"400 to 700 nm": 1.6, "700 to 1350 nm": 0.75}, "mean_interband_ε2_from_800_to_2500_nm": 0.82}, "ground_state": {"method": "r²SCAN", "program": "dft", "energy_above_hull_meV_per_atom": 58, "magnetic_order": "ferromagnetic", "kind_of_order_is_decided_in_this_method": false}, "notes_on_the_results": {"notes": ["The DFT code chose how many empty bands to sum for the spectrum, and its ε₁ includes the higher ones' part at each photon energy. The spectrum's run starts from the saved density of an earlier SCF, which was checked to have the ground state's energy and moments. That SCF may have taken several tries, with other starts or solvers. Those count in the run's time, but not in its input, iterations or warnings.", "The mean ε₁ first rises through zero at 0.47 eV, but with an ε₂ of 2.1 that is too damped to count as a plasmon. With such a loss a zero counts only if its width is under a fifth of its energy, and this one's width is 0.20 eV, which depends on the assumed damping. The lowest zero that is sharp, or has little loss, is the plasmon at 0.78 eV.", "Up to 8 eV, the mean ε₂ of the transitions between bands has local peaks of 1.3 at 2.2 eV, 2.1 at 3.7 eV, 1.2 at 4.9 eV and 1.5 at 5.8 eV. It is already over 1 at 0.3 eV, the lowest energy that is looked at, so no onset is given. But it falls under 1 higher up. Counting only energies below 5 eV, it stays there longest from 2.23 eV, and that stretch ends at 3.59 eV. It is over 1 at the plasmon, so no clear window, in which it would stay under 1, opens there.", "Between 0.5 and 5 eV, a small sphere of it in water absorbs with its most prominent peak at 3.73 eV, where its cross-section for each volume is 22 μm² per μm³ and ε is 2.1 + 2.0i. The sphere's plasmon needs ε₁ near −3.5 and a small ε₂.", "The remaining notes are on the crystal's structure and ground state.", "The ground state's Fermi level lies about 0.1 eV below a gap of about 3.0 eV, with 1 hole between them for every 12 atoms."]}, "run_times": {"this_property": ["r²SCAN single point with independent-particle optics (12 atoms, 500 k-points, k·p interpolation between the k-points, spin-polarised): 5.9 min on 16 vCPUs (Intel Xeon)."]}}